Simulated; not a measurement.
{"formula": "Y3IrAg2", "space_group": "Cmmm", "property": "relaxed structure and formation energy", "method": {"name": "r²SCAN", "program": "dft", "known_error": "On alloys and other crystals with few anions or none in our tests, it missed measured formation enthalpies by 0.05 eV per atom and volumes by 1.5% on average. Its competing phases and elements may have used any of our builds. Put on one zero, their energies agreed within 0.13 meV per atom in nine of ten, but about one magnetic run in fifty ended in another state."}, "notes": ["A learned potential took the relaxation's first steps, and DFT finished it. No distortion of lower symmetry was looked for, except any that an order of spins or orbitals brings, so the crystal may be unstable against one.", "The values with spin–orbit coupling rest on a further run, with no atom moved. All the others leave it out.", "The hull is built from a list of measured and predicted phases of these elements, in the same method. Most of those were relaxed by a learned potential and then loosely by DFT, which in a few left the potential's cell as it was.", "In our tests the cohesive energies of 22 transition metals missed by 0.4 eV per atom on average, and a compound carries its elements' errors in proportion.", "The states at the Fermi level are averaged over about 0.1 eV.", "A label such as Y1 counts that element's sites, in the structure's order.", "The formation energy is relative to hcp Y (ferromagnetic in r²SCAN, unlike the real metal; the moments lower that metal by about 40 meV per Y atom), fcc Ir and fcc Ag.", "Our list of phases has no other structure of this formula, so none was compared."], "structure": {"cell": {"a": 4.998, "b": 14.931, "c": 7.213}, "sites": [["Y", "4k", 0, 0, 0.237], ["Y", "8n", 0, 0.3283, 0.2322], ["Ir", "4i", 0, 0.1632, 0], ["Ag", "2b", 0.5, 0, 0], ["Ag", "2c", 0.5, 0, 0.5], ["Ag", "4j", 0, 0.1668, 0.5]], "relaxed_in": "r²SCAN", "before_relaxation": {"source": "a guess, made by putting other elements into another crystal's structure, and relaxing or resizing it with learned potentials", "space_group": "Cmmm", "cell": {"a": 4.976, "b": 14.873, "c": 7.286}, "sites": [["Y", "4k", 0, 0, 0.2353], ["Y", "8n", 0, 0.328, 0.2301], ["Ir", "4i", 0, 0.1642, 0], ["Ag", "2b", 0.5, 0, 0], ["Ag", "2c", 0.5, 0, 0.5], ["Ag", "4j", 0, 0.1658, 0.5]]}}, "values": {"formation_energy_eV_per_atom": -0.538, "energy_above_hull_meV_per_atom": 10, "cohesive_energy_eV_per_atom": 4.74, "band_gap_eV": 0.0, "states_at_fermi_level_per_eV_per_atom": 0.62, "unenhanced_sommerfeld_coefficient_mJ_per_K2_per_mol_of_atoms": 1.47, "density_g_per_cm3": 8.33, "volume_Å3_per_atom": 22.43, "magnetic_order": "none", "formation_energy_with_spin_orbit_eV_per_atom": -0.532, "band_gap_with_spin_orbit_eV": 0.0, "states_at_fermi_level_with_spin_orbit_per_eV_per_atom": 0.63, "dimensions_of_bonding": 3, "is_polar": false, "nearest_neighbours_Å": {"Y–Ir": 2.98, "Y–Ag": 3.03}, "neighbours": {"Y1": "2 Ir at 2.98 Å, 6 Ag (2 at 3.03, 2 at 3.13 and 2 at 3.14 Å) and 5 Y (1 at 3.42 and 4 at 3.58 Å)", "Y2": "3 Ir (1 at 2.98 and 2 at 3.01 Å), 5 Ag at 3.06 to 3.21 Å and 5 Y (1 at 3.35, 2 at 3.42 and 2 at 3.58 Å)", "Ir": "8 Y (4 at 2.98 and 4 at 3.01 Å), 4 Ag (2 at 3.49 and 2 at 3.61 Å) and 2 Ir at 3.60 Å", "Ag1": "8 Y (4 at 3.03 and 4 at 3.06 Å), 4 Ir at 3.49 Å and 2 Ag at 3.61 Å", "Ag2": "8 Y (4 at 3.14 and 4 at 3.21 Å) and 6 Ag (4 at 3.53 and 2 at 3.61 Å)", "Ag3": "8 Y (2 at 3.09, 2 at 3.13 and 4 at 3.16 Å), 4 Ag (2 at 3.52 and 2 at 3.53 Å) and 2 Ir at 3.61 Å"}, "lowest_mixture_of_other_formulas": [{"formula": "Y4IrAg3", "space_group": "R-3m", "share_of_atoms": 0.533, "formation_energy_eV_per_atom": -0.493, "structure_is_by_analogy": true}, {"formula": "Y5Ir3", "space_group": "P4/ncc", "share_of_atoms": 0.267, "formation_energy_eV_per_atom": -0.832, "structure_is_from": "the Materials Project"}, {"formula": "YAg2", "space_group": "I4/mmm", "share_of_atoms": 0.2, "formation_energy_eV_per_atom": -0.315, "structure_is_from": "the Materials Project"}], "energy_above_that_mixture_meV_per_atom": 10}, "notes_on_the_results": {"notes": ["The relaxed crystal is itself among the listed phases, one built by analogy with a form of Sc₃IrAg₂.", "No lower state came from starting with parallel or opposed spins."]}, "run_times": {"relaxation_and_ground_state": ["The learned potential PET-MAD, first guess at the structure, which DFT may not use (12 atoms): 13 s on 4 vCPUs (AMD EPYC).", "r²SCAN single point, 10 runs (12 atoms): from 15 s (144 k-points, light settings) to 41 s (144 k-points, spin-polarised, light settings) on 4 vCPUs (AMD EPYC), summing to 4.6 min.", "r²SCAN single point, 3 runs (spin-polarised, light settings): from 14 s (12 atoms, 144 k-points) to 21 s (24 atoms, 80 k-points) on 16 vCPUs (AMD EPYC), summing to 51 s.", "r²SCAN relaxation, 2 runs (12 atoms, 5 steps): 13 s (144 k-points) and 19 s (320 k-points) on 16 vCPUs (AMD EPYC).", "r²SCAN single point with band energies (12 atoms, 160 k-points, bands at 166 k-points): 18 s on 16 vCPUs (AMD EPYC).", "r²SCAN single point with density of states (12 atoms, 72 k-points, 576-point k-mesh for the density of states): 15 s on 16 vCPUs (AMD EPYC).", "r²SCAN+SOC single point with density of states (12 atoms, 72 k-points, 576-point k-mesh for the density of states): 40 s on 16 vCPUs (AMD EPYC).", "Together these used 61 vCPU-minutes."]}}